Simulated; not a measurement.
{"series": "Al0.83Sc0.17N with 2 X on cation sites, in a cell of 48 formula units, stress-free", "what_changes": "the element X", "about": "These values are gathered from the members' own records, and the series may have further members that aren't given here. A pair of members is compared in the methods that have both. The methods disagree on it if two put it in opposite orders, each by more than any stated margin, and it's otherwise too close to tell if one is within that margin. Signs are counted likewise. A percentage is null where the mean size is within the margin. Agreement between methods doesn't show that they're right.", "quantities": [{"quantity": "the rock salt phase's energy over the wurtzite phase's, in meV per formula unit", "methods_and_checks": ["DFT, from structures that the learned potential PET-MAD proposed. Each semilocal functional has its own relaxations, and any other method is a single point on those of r²SCAN+rVV10. Rock salt's cations are always quasi-random. The nearest checks against measurements follow, for r²SCAN+rVV10. The dopant's share past which rock salt is lower than wurtzite, against where it first appears in films: 33% off on 4 values (mark 25%). This missed our marks. It's 49% against 35 to 40% in AlScN, 37% against 58% in ZnMgO, and 19% against 30% in AlCrN."], "members": [{"member": "Y", "r²SCAN+rVV10": 244.7, "r²SCAN": 288.4, "PBEsol": 153.8, "LDA": 138.3, "HSE06": 242.9}, {"member": "La", "r²SCAN+rVV10": 331.9, "r²SCAN": 373.1, "PBEsol": 234.0, "LDA": 222.9, "HSE06": 332.9}, {"member": "Lu", "r²SCAN+rVV10": 224.1, "r²SCAN": 268.6, "PBEsol": 136.2, "LDA": 118.7, "HSE06": 226.7}, {"member": "Gd", "r²SCAN+rVV10": 271.7, "r²SCAN": 315.6, "PBEsol": 178.3, "LDA": 163.7, "HSE06": 271.7}, {"member": "In", "r²SCAN+rVV10": 253.0, "r²SCAN": 297.4, "PBEsol": 167.8, "LDA": 151.5, "HSE06": 255.5}], "agreement": {"margin": 2.0, "all methods": {"on_each_member's_sign": {"agree": 5, "disagree": 0}, "on_each_pair's_order": {"agree": 10, "disagree": 0}}, "r²SCAN against r²SCAN+rVV10": {"on_each_member's_sign": {"agree": 5, "disagree": 0}, "on_each_pair's_order": {"agree": 10, "disagree": 0}, "mean_difference": 43.5, "mean_absolute_difference_as_percent_of_the_mean_size": 16.4, "mean_absolute_difference_in_changes_between_members_as_percent_of_their_mean_size": 3.0}, "PBEsol against r²SCAN+rVV10": {"on_each_member's_sign": {"agree": 5, "disagree": 0}, "on_each_pair's_order": {"agree": 10, "disagree": 0}, "mean_difference": -91.1, "mean_absolute_difference_as_percent_of_the_mean_size": 34.4, "mean_absolute_difference_in_changes_between_members_as_percent_of_their_mean_size": 12.7}, "LDA against r²SCAN+rVV10": {"on_each_member's_sign": {"agree": 5, "disagree": 0}, "on_each_pair's_order": {"agree": 10, "disagree": 0}, "mean_difference": -106.0, "mean_absolute_difference_as_percent_of_the_mean_size": 40.0, "mean_absolute_difference_in_changes_between_members_as_percent_of_their_mean_size": 7.3}, "HSE06 against r²SCAN+rVV10": {"on_each_member's_sign": {"agree": 5, "disagree": 0}, "on_each_pair's_order": {"agree": 10, "disagree": 0}, "mean_difference": 0.86, "mean_absolute_difference_as_percent_of_the_mean_size": 0.6, "mean_absolute_difference_in_changes_between_members_as_percent_of_their_mean_size": 4.7}}}, {"quantity": "the wurtzite phase's gap, in eV", "methods_and_checks": ["DFT, from structures that the learned potential PET-MAD proposed. Each semilocal functional has its own relaxations, and any other method is a single point on those of r²SCAN+rVV10. The gap counts a defect's level. The nearest checks against measurements follow. The HSE06 gap, against AlScN, AlBN, AlYN and ZnMgO films: 12% off on 13 values (mark 10%); the changes are 39% off; 7 of 8 go the right way. This missed our marks."], "members": [{"member": "Y", "r²SCAN+rVV10": 4.08, "r²SCAN": 4.1, "PBEsol": 3.6, "LDA": 3.59, "HSE06": 4.95}, {"member": "La", "r²SCAN+rVV10": 3.54, "r²SCAN": 3.57, "PBEsol": 3.04, "LDA": 3.08, "HSE06": 4.41}, {"member": "Lu", "r²SCAN+rVV10": 4.18, "r²SCAN": 4.2, "PBEsol": 3.68, "LDA": 3.68, "HSE06": 5.06}, {"member": "Gd", "r²SCAN+rVV10": 4.01, "r²SCAN": 4.03, "PBEsol": 3.53, "LDA": 3.52, "HSE06": 4.87}, {"member": "In", "r²SCAN+rVV10": 4.12, "r²SCAN": 4.13, "PBEsol": 3.52, "LDA": 3.69, "HSE06": 4.88}], "agreement": {"margin": 0.03, "all methods": {"on_each_member's_sign": {"agree": 5, "disagree": 0}, "on_each_pair's_order": {"agree": 7, "disagree": 1, "too_close_to_tell": 2}}, "r²SCAN against r²SCAN+rVV10": {"on_each_member's_sign": {"agree": 5, "disagree": 0}, "on_each_pair's_order": {"agree": 9, "disagree": 0, "too_close_to_tell": 1}, "mean_difference": 0.02, "mean_absolute_difference_as_percent_of_the_mean_size": 0.5, "mean_absolute_difference_in_changes_between_members_as_percent_of_their_mean_size": 2.9}, "PBEsol against r²SCAN+rVV10": {"on_each_member's_sign": {"agree": 5, "disagree": 0}, "on_each_pair's_order": {"agree": 8, "disagree": 1, "too_close_to_tell": 1}, "mean_difference": -0.512, "mean_absolute_difference_as_percent_of_the_mean_size": 12.8, "mean_absolute_difference_in_changes_between_members_as_percent_of_their_mean_size": 18.7}, "LDA against r²SCAN+rVV10": {"on_each_member's_sign": {"agree": 5, "disagree": 0}, "on_each_pair's_order": {"agree": 9, "disagree": 0, "too_close_to_tell": 1}, "mean_difference": -0.474, "mean_absolute_difference_as_percent_of_the_mean_size": 11.9, "mean_absolute_difference_in_changes_between_members_as_percent_of_their_mean_size": 12.2}, "HSE06 against r²SCAN+rVV10": {"on_each_member's_sign": {"agree": 5, "disagree": 0}, "on_each_pair's_order": {"agree": 8, "disagree": 1, "too_close_to_tell": 1}, "mean_difference": 0.848, "mean_absolute_difference_as_percent_of_the_mean_size": 21.3, "mean_absolute_difference_in_changes_between_members_as_percent_of_their_mean_size": 18.0}}}, {"quantity": "the barrier to uniform reversal by the layered hexagonal structure, in meV per formula unit", "methods_and_checks": ["DFT, from structures that the learned potential PET-MAD proposed. Each semilocal functional has its own relaxations, and any other method is a single point on those of r²SCAN+rVV10. A barrier is its top over the starting state, so it leaves out the larger climb from any lower structure on the way. Barriers have no measured values. The nearest checks against measurements follow, for r²SCAN+rVV10. The steepest slope of a uniform reversal's energy against its polarisation, in stress-free cells, against alloy films' coercive fields: 4.0 times as large on 9 values (mark 50%). This missed our marks. In clamped AlScN it's 6 times. Films switch by nuclei and moving walls. That slope's relative changes, against those of coercive fields: the changes are 39% off; 12 of 14 go the right way. This met our marks."], "members": [{"member": "Y", "r²SCAN+rVV10": 161.0, "r²SCAN": 170.9, "PBEsol": 122.1, "LDA": 118.1, "HSE06": 156.4}, {"member": "La", "r²SCAN+rVV10": 207.2, "r²SCAN": 216.5, "PBEsol": 160.6, "LDA": 158.5, "HSE06": 200.7}, {"member": "Lu", "r²SCAN+rVV10": 151.6, "r²SCAN": 161.5, "PBEsol": 115.4, "LDA": 110.7, "HSE06": 149.5}, {"member": "Gd", "r²SCAN+rVV10": 173.2, "r²SCAN": 183.3, "PBEsol": 132.0, "LDA": 128.1, "HSE06": 168.9}, {"member": "In", "r²SCAN+rVV10": 177.5, "r²SCAN": 187.3, "PBEsol": 141.9, "LDA": 138.1, "HSE06": 175.3}], "agreement": {"margin": 2.0, "all methods": {"on_each_member's_sign": {"agree": 5, "disagree": 0}, "on_each_pair's_order": {"agree": 10, "disagree": 0}}, "r²SCAN against r²SCAN+rVV10": {"on_each_member's_sign": {"agree": 5, "disagree": 0}, "on_each_pair's_order": {"agree": 10, "disagree": 0}, "mean_difference": 9.8, "mean_absolute_difference_as_percent_of_the_mean_size": 5.6, "mean_absolute_difference_in_changes_between_members_as_percent_of_their_mean_size": 1.3}, "PBEsol against r²SCAN+rVV10": {"on_each_member's_sign": {"agree": 5, "disagree": 0}, "on_each_pair's_order": {"agree": 10, "disagree": 0}, "mean_difference": -39.7, "mean_absolute_difference_as_percent_of_the_mean_size": 22.8, "mean_absolute_difference_in_changes_between_members_as_percent_of_their_mean_size": 21.1}, "LDA against r²SCAN+rVV10": {"on_each_member's_sign": {"agree": 5, "disagree": 0}, "on_each_pair's_order": {"agree": 10, "disagree": 0}, "mean_difference": -43.4, "mean_absolute_difference_as_percent_of_the_mean_size": 24.9, "mean_absolute_difference_in_changes_between_members_as_percent_of_their_mean_size": 17.9}, "HSE06 against r²SCAN+rVV10": {"on_each_member's_sign": {"agree": 5, "disagree": 0}, "on_each_pair's_order": {"agree": 10, "disagree": 0}, "mean_difference": -3.94, "mean_absolute_difference_as_percent_of_the_mean_size": 2.3, "mean_absolute_difference_in_changes_between_members_as_percent_of_their_mean_size": 8.8}}}, {"quantity": "the barrier on the lowest free path found, in meV per formula unit", "methods_and_checks": ["DFT, from structures that the learned potential PET-MAD proposed. Each semilocal functional has its own relaxations, and any other method is a single point on those of r²SCAN+rVV10. A barrier is its top over the starting state, so it leaves out the larger climb from any lower structure on the way. On a free path the rows of atoms needn't reverse in step, so its barrier depends on the cell's size. The main method is r²SCAN+rVV10. The other methods have only the saddle that is highest in the main one. Barriers have no measured values. The nearest checks against measurements follow, for r²SCAN+rVV10. The steepest slope of a uniform reversal's energy against its polarisation, in stress-free cells, against alloy films' coercive fields: 4.0 times as large on 9 values (mark 50%). This missed our marks. In clamped AlScN it's 6 times. Films switch by nuclei and moving walls. That slope's relative changes, against those of coercive fields: the changes are 39% off; 12 of 14 go the right way. This met our marks."], "members": [{"member": "Y", "r²SCAN+rVV10": 73.7, "r²SCAN": 70.5, "PBEsol": 71.5, "LDA": 74.4, "HSE06": 69.9}, {"member": "La", "r²SCAN+rVV10": 68.5, "r²SCAN": 65.2, "PBEsol": 66.6, "LDA": 69.3, "HSE06": 64.6}, {"member": "Lu", "r²SCAN+rVV10": 74.4, "r²SCAN": 71.7, "PBEsol": 71.6, "LDA": 74.2, "HSE06": 70.8}, {"member": "Gd", "r²SCAN+rVV10": 73.0, "r²SCAN": 69.8, "PBEsol": 71.0, "LDA": 74.0, "HSE06": 69.1}, {"member": "In", "r²SCAN+rVV10": 78.7, "r²SCAN": 76.0, "PBEsol": 75.6, "LDA": 78.4, "HSE06": 75.4}], "agreement": {"margin": 2.0, "all methods": {"on_each_member's_sign": {"agree": 5, "disagree": 0}, "on_each_pair's_order": {"agree": 7, "disagree": 0, "too_close_to_tell": 3}}, "r²SCAN against r²SCAN+rVV10": {"on_each_member's_sign": {"agree": 5, "disagree": 0}, "on_each_pair's_order": {"agree": 7, "disagree": 0, "too_close_to_tell": 3}, "mean_difference": -3.02, "mean_absolute_difference_as_percent_of_the_mean_size": 4.1, "mean_absolute_difference_in_changes_between_members_as_percent_of_their_mean_size": 7.8}, "PBEsol against r²SCAN+rVV10": {"on_each_member's_sign": {"agree": 5, "disagree": 0}, "on_each_pair's_order": {"agree": 7, "disagree": 0, "too_close_to_tell": 3}, "mean_difference": -2.4, "mean_absolute_difference_as_percent_of_the_mean_size": 3.3, "mean_absolute_difference_in_changes_between_members_as_percent_of_their_mean_size": 14.7}, "LDA against r²SCAN+rVV10": {"on_each_member's_sign": {"agree": 5, "disagree": 0}, "on_each_pair's_order": {"agree": 7, "disagree": 0, "too_close_to_tell": 3}, "mean_difference": 0.4, "mean_absolute_difference_as_percent_of_the_mean_size": 0.8, "mean_absolute_difference_in_changes_between_members_as_percent_of_their_mean_size": 16.5}, "HSE06 against r²SCAN+rVV10": {"on_each_member's_sign": {"agree": 5, "disagree": 0}, "on_each_pair's_order": {"agree": 7, "disagree": 0, "too_close_to_tell": 3}, "mean_difference": -3.7, "mean_absolute_difference_as_percent_of_the_mean_size": 5.0, "mean_absolute_difference_in_changes_between_members_as_percent_of_their_mean_size": 6.9}}}, {"quantity": "the polarisation that reverses by the layered hexagonal structure, in μC/cm²", "methods_and_checks": ["DFT, from structures that the learned potential PET-MAD proposed. Each semilocal functional has its own relaxations, and any other method is a single point on those of r²SCAN+rVV10. The nearest checks against measurements follow, for r²SCAN+rVV10. The polarisation, against the remanent one of AlScN, AlBN, AlYN, AlGdN, GaScN and ZnMgO films: 7% off on 15 values (mark 10%); the changes are 37% off; 6 of 6 go the right way. This met our marks."], "members": [{"member": "Y", "r²SCAN+rVV10": 120.5, "r²SCAN": 120.6, "PBEsol": 119.2, "LDA": 120.7}, {"member": "La", "r²SCAN+rVV10": 121.2, "r²SCAN": 121.1, "PBEsol": 119.9, "LDA": 121.5}, {"member": "Lu", "r²SCAN+rVV10": 120.9, "r²SCAN": 121.0, "PBEsol": 119.7, "LDA": 121.1}, {"member": "Gd", "r²SCAN+rVV10": 120.8, "r²SCAN": 120.8, "PBEsol": 119.6, "LDA": 121.1}, {"member": "In", "r²SCAN+rVV10": 123.7, "r²SCAN": 123.6, "PBEsol": 122.7, "LDA": 124.5}], "agreement": {"margin": 0.3, "all methods": {"on_each_member's_sign": {"agree": 5, "disagree": 0}, "on_each_pair's_order": {"agree": 6, "disagree": 0, "too_close_to_tell": 4}}, "r²SCAN against r²SCAN+rVV10": {"on_each_member's_sign": {"agree": 5, "disagree": 0}, "on_each_pair's_order": {"agree": 6, "disagree": 0, "too_close_to_tell": 4}, "mean_difference": 0.0, "mean_absolute_difference_as_percent_of_the_mean_size": 0.1, "mean_absolute_difference_in_changes_between_members_as_percent_of_their_mean_size": 8.8}, "PBEsol against r²SCAN+rVV10": {"on_each_member's_sign": {"agree": 5, "disagree": 0}, "on_each_pair's_order": {"agree": 6, "disagree": 0, "too_close_to_tell": 4}, "mean_difference": -1.2, "mean_absolute_difference_as_percent_of_the_mean_size": 1.0, "mean_absolute_difference_in_changes_between_members_as_percent_of_their_mean_size": 10.3}, "LDA against r²SCAN+rVV10": {"on_each_member's_sign": {"agree": 5, "disagree": 0}, "on_each_pair's_order": {"agree": 7, "disagree": 0, "too_close_to_tell": 3}, "mean_difference": 0.36, "mean_absolute_difference_as_percent_of_the_mean_size": 0.3, "mean_absolute_difference_in_changes_between_members_as_percent_of_their_mean_size": 19.1}}}]}